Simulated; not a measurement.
{"conductor": "TiN (rock salt)", "space_group": "Fm-3m (225)", "shape": "a free-standing (100) film", "atoms_in_the_bare_cut's_repeat": "Ti11N11", "nominal_thickness_nm_at_r²SCAN's_lattice": 2.33, "series": ["The (100) films of TiN (rock salt)"], "about": "The ballistic conductance counts the channels that are open along the current, with the atoms at rest. It's the most that this perfect periodic structure could pass, with ideal contacts, and isn't a resistivity: a real line conducts far less once it's longer than a mean free path, and roughness can scatter its surface's states most.", "method": "Plane-wave PAW DFT in VASP, in r²SCAN, PBEsol and RPBE, at 450 eV, with the datasets N and Ti_pv, about 15 Å of vacuum and no dipole correction. The structure is r²SCAN's, and in PBEsol and RPBE it's scaled evenly to that method's own bulk volume, without being relaxed again. The self-consistent run, which gives the work function, has a Gaussian smearing of 0.06 eV, and k-points that span 60 Å or more. In its fixed potential we took the bands and their slopes at 944 k-points in r²SCAN, on a mesh that is 3 times as fine near the Fermi level. Our own script then continued each level linearly across its cell of that mesh, found the chemical potential at 300 K, and averaged the number of open channels over the electrons' energies. The bulk's values are calculated likewise, along the same direction. The nominal thickness is that of a layer that holds the conductor's atoms at the bulk's mean volume for an atom. The excess energy is at 0 K, over as much of the bulk crystal as its atoms make. 1 fΩ m² is 10⁻¹⁵ Ω m², and one quantum is 77.5 µS.", "structure_found_by": "It's a flat cut through the crystal. It keeps r²SCAN's bulk lattice along its plane, in the shortest repeat. PBEsol relaxed all its atoms, both as cut and from a shaken start with no symmetry. The shaken one ended no lower, to within 7 meV, so r²SCAN then relaxed the other. Longer repeats and other packings weren't searched, so it needn't be the lowest form, and a real film might reconstruct or break up. r²SCAN's relaxation has 0.1 eV of smearing, and k-points that span 40 Å or more. With those it also tried a start with parallel moments and one with mixed signs. No moment of 0.1 μB stayed that lowers the cell by 3 meV, so the final runs start with no spin.", "tests": "Our sums gave free electrons' exact conductance within 1% in one, two and three dimensions, but they can miscount at a node or a small gap, usually upwards, unless the mesh there is very fine. Several metals' bulk conductances are within about 1% of those that a second code, our DFT code, gave by another method, and CoSi's and CuAl2's within 3%. A finer mesh moved most tested bulks' by at most about 1%. In seven films, of Cu, Ru, Mo, NiAl, MoP, CoSi and NbAs, a cutoff of 600 eV, 5 Å more vacuum, denser k-points or a finer mesh for the bands moved r²SCAN's conductance by at most 1.1%, its excess energy by 0.4% and its work function by 0.03 eV (0.7%). ", "lab_check": "The conductance hasn't been checked against measurements. The work functions missed our check, on 24 clean faces of ten elements, in films of 1.5 nm or more, against Derry, Kern and Worth's recommended values (as arXiv:1902.07811 quotes them). On average r²SCAN's were 0.28 eV (5.9%) off, PBEsol's 0.20 eV (4.2%) and RPBE's 0.41 eV (8.7%), mostly too low, where our mark was 5%. Their changes between faces were 38 to 43% off, against a mark of 35%, though about 89% had the right sign.", "results": {"r²SCAN": {"ballistic_conductance_along": {"[011]": {"in_quanta_of_2e2_over_h_per_nm_of_width": 36.3, "per_area_of_the_cross_section_per_fOhm_m2": 1.21, "the_bulk's_per_fOhm_m2": 1.26, "over_the_bulk's": 0.961, "quanta_with_the_chemical_potential_shifted_by_eV": {"-0.2": 34.0, "-0.1": 35.4, "+0.1": 36.7, "+0.2": 37.9}, "conductivity_over_the_bulk's_if_all_states_had_one_lifetime": 0.928}, "[001]": {"in_quanta_of_2e2_over_h_per_nm_of_width": 33.3, "per_area_of_the_cross_section_per_fOhm_m2": 1.11, "the_bulk's_per_fOhm_m2": 1.13, "over_the_bulk's": 0.985, "quanta_with_the_chemical_potential_shifted_by_eV": {"-0.2": 31.6, "-0.1": 32.7, "+0.1": 33.7, "+0.2": 34.7}, "conductivity_over_the_bulk's_if_all_states_had_one_lifetime": 0.928}}, "density_of_states_at_the_chemical_potential_per_eV_and_atom_of_the_conductor": 0.384, "the_bulk's_density_of_states": 0.409, "work_function_eV": 2.8, "excess_energy_eV_per_atom": 0.074, "excess_energy_per_nominal_surface_J_m2": 1.46}, "PBEsol": {"lengths_scaled_by": 0.9933, "ballistic_conductance_along": {"[011]": {"in_quanta_of_2e2_over_h_per_nm_of_width": 36.6, "per_area_of_the_cross_section_per_fOhm_m2": 1.22, "the_bulk's_per_fOhm_m2": 1.27, "over_the_bulk's": 0.966, "quanta_with_the_chemical_potential_shifted_by_eV": {"-0.2": 33.9, "-0.1": 35.5, "+0.1": 36.9, "+0.2": 37.8}, "conductivity_over_the_bulk's_if_all_states_had_one_lifetime": 0.927}, "[001]": {"in_quanta_of_2e2_over_h_per_nm_of_width": 33.4, "per_area_of_the_cross_section_per_fOhm_m2": 1.12, "the_bulk's_per_fOhm_m2": 1.13, "over_the_bulk's": 0.988, "quanta_with_the_chemical_potential_shifted_by_eV": {"-0.2": 31.5, "-0.1": 32.6, "+0.1": 33.8, "+0.2": 34.6}, "conductivity_over_the_bulk's_if_all_states_had_one_lifetime": 0.927}}, "density_of_states_at_the_chemical_potential_per_eV_and_atom_of_the_conductor": 0.382, "the_bulk's_density_of_states": 0.404, "work_function_eV": 2.98, "excess_energy_eV_per_atom": 0.074, "excess_energy_per_nominal_surface_J_m2": 1.47}, "RPBE": {"lengths_scaled_by": 1.0095, "ballistic_conductance_along": {"[011]": {"in_quanta_of_2e2_over_h_per_nm_of_width": 36.0, "per_area_of_the_cross_section_per_fOhm_m2": 1.19, "the_bulk's_per_fOhm_m2": 1.23, "over_the_bulk's": 0.964, "quanta_with_the_chemical_potential_shifted_by_eV": {"-0.2": 33.1, "-0.1": 34.9, "+0.1": 36.5, "+0.2": 37.8}, "conductivity_over_the_bulk's_if_all_states_had_one_lifetime": 0.929}, "[001]": {"in_quanta_of_2e2_over_h_per_nm_of_width": 33.0, "per_area_of_the_cross_section_per_fOhm_m2": 1.09, "the_bulk's_per_fOhm_m2": 1.1, "over_the_bulk's": 0.99, "quanta_with_the_chemical_potential_shifted_by_eV": {"-0.2": 30.9, "-0.1": 32.2, "+0.1": 33.4, "+0.2": 34.4}, "conductivity_over_the_bulk's_if_all_states_had_one_lifetime": 0.929}}, "density_of_states_at_the_chemical_potential_per_eV_and_atom_of_the_conductor": 0.414, "the_bulk's_density_of_states": 0.44, "work_function_eV": 2.77, "excess_energy_eV_per_atom": 0.052, "excess_energy_per_nominal_surface_J_m2": 1.01}}, "agreement_on_the_conductance_per_area": {"[011]": {"range_across_methods_as_percent_of_their_mean": 3, "it_is": "below the bulk's in every method"}, "[001]": {"range_across_methods_as_percent_of_their_mean": 3, "it_is": "within 3% of the bulk's in at least one method"}}, "inside_the_film": {"about": "In r²SCAN. The shares of the conductance along [011] weigh each state by its projections on the atoms' spheres, which favour d orbitals.", "layers": 11, "spacings_of_the_top_layers_in_the_bulk_and_here_A": [[2.117, 2.091], [2.117, 2.116], [2.117, 2.124]], "percent_of_the_conductance_by_layer_from_the_top": [["TiN", 8.7], ["TiN", 10.1], ["TiN", 8.7], ["TiN", 8.9], ["TiN", 9.2], ["TiN", 8.9], ["TiN", 9.2], ["TiN", 8.9], ["TiN", 8.7], ["TiN", 10.1], ["TiN", 8.7]]}, "structure_in_r²SCAN": {"repeat_A": [[2.9943, 0.0, 0.0], [0.0, 2.9943, 0.0]], "currents'_directions": {"[011]": [1.0, 0.0, 0.0], "[001]": [0.707, 0.707, 0.0]}, "atoms_A": [["N", 1.497, 1.497, 7.454], ["Ti", 0.0, 0.0, 7.625], ["N", 0.0, 0.0, 9.619], ["Ti", 1.497, 1.497, 9.642], ["N", 1.497, 1.497, 11.761], ["Ti", 0.0, 0.0, 11.731], ["N", 0.0, 0.0, 13.853], ["Ti", 1.497, 1.497, 13.886], ["N", 1.497, 1.497, 15.994], ["Ti", 0.0, 0.0, 15.973], ["N", 0.0, 0.0, 18.1], ["Ti", 1.497, 1.497, 18.1], ["N", 1.497, 1.497, 20.206], ["Ti", 0.0, 0.0, 20.227], ["N", 0.0, 0.0, 22.347], ["Ti", 1.497, 1.497, 22.314], ["N", 1.497, 1.497, 24.439], ["Ti", 0.0, 0.0, 24.469], ["N", 0.0, 0.0, 26.581], ["Ti", 1.497, 1.497, 26.558], ["N", 1.497, 1.497, 28.746], ["Ti", 0.0, 0.0, 28.575]]}, "run_times": ["r²SCAN relaxation of a bulk crystal, in VASP, 2 runs (2 atoms): 19 to 41 s each on 16 vCPUs (AMD EPYC).", "r²SCAN bands of a bulk crystal, in VASP (2 atoms): 343 s on 16 vCPUs (Intel Xeon).", "PBEsol relaxation of a bulk crystal, in VASP, 2 runs (2 atoms): 12 to 13 s each on 16 vCPUs (AMD EPYC, Intel Xeon).", "PBEsol bands of a bulk crystal, in VASP (2 atoms): 87 s on 16 vCPUs (Intel Xeon).", "RPBE relaxation of a bulk crystal, in VASP, 2 runs (2 atoms): 11 to 15 s each on 16 vCPUs (AMD EPYC, Intel Xeon).", "RPBE bands of a bulk crystal, in VASP (2 atoms): 105 s on 16 vCPUs (Intel Xeon).", "PBEsol relaxation of a film, in VASP, 2 runs (22 atoms): 841 to 3,897 s each on 16 vCPUs (AMD EPYC).", "r²SCAN relaxation of a film, in VASP (22 atoms): 2,669 s on 16 vCPUs (Intel Xeon).", "r²SCAN single point of a film, in VASP, 2 runs (22 atoms): 1,347 to 7,722 s each on 16 vCPUs (AMD EPYC, Intel Xeon).", "r²SCAN bands of a film, in VASP (22 atoms): 11,485 s on 16 vCPUs (Intel Xeon).", "r²SCAN single point of a bulk crystal, in VASP (2 atoms): 57 s on 16 vCPUs (Intel Xeon).", "PBEsol bands of a film, in VASP (22 atoms): 7,090 s on 16 vCPUs (AMD EPYC).", "PBEsol single point of a bulk crystal, in VASP (2 atoms): 21 s on 16 vCPUs (Intel Xeon).", "RPBE bands of a film, in VASP (22 atoms): 5,996 s on 16 vCPUs (AMD EPYC).", "RPBE single point of a bulk crystal, in VASP (2 atoms): 18 s on 16 vCPUs (Intel Xeon)."]}